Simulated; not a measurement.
{"formula": "Ca6ZrSe8", "space_group": "Fm-3m", "property": "surface energy and band edges", "of": {"face": "(2 1 0)", "terminations": ["Se, with 2 Ca (out of Ca2ZrSe2) at 0.18 Å, Se at 0.35 Å, Ca2Se2 (out of Ca4Se2) at 1.49 Å and Se at 2.62 Å beneath it as cut", "Se, with 2 Ca (out of Ca4Se2) at 0.09 Å, Se at 0.18 Å, ZrSe2 (out of Ca2ZrSe2) at 1.40 Å and Se at 2.62 Å beneath it as cut"]}, "method": {"name": "r²SCAN+rVV10 on a slab, with HSE06 for the band edges that are marked so", "program": "dft", "known_error": "In our tests on ten faces, ionisation energies were on average 0.4 eV off in HSE06 and 0.8 in r²SCAN, and up to 1.1 and 1.7 too low (MgO), and seven faces' affinities 0.3 and 0.4 eV off on average, and up to 0.9 and 1.2; the surface energy is untested."}, "notes": ["The band edges are the crystal's own, and leave out the face's states in the gap, which either side may hold.", "The cut isn't flat, but goes round some atoms.", "The cut breaks 11.7 Ca–Se (2.93 to 2.94 Å) and 2.0 Zr–Se (2.73 Å) bonds per nm², for the two new faces together.", "The slab's two sides differ, so its energy and stress are their means, and any pair of numbers is in the order of the terminations.", "The slab is bare and stoichiometric. A learned potential (PET-OMat) chose its cut and starting positions, from which r²SCAN+rVV10 relaxed it, with its middle held. A reconstruction may have been missed.", "The remaining notes are on the crystal's structure and ground state.", "The gap in r²SCAN+rVV10 is typically 20 to 30% too narrow, by our tests."], "caution": "Some of these results are doubtful; see the notes after them.", "values": {"mean_surface_energy_J_per_m2": 0.75, "ionisation_energy_eV": [5.1, 5.34], "electron_affinity_eV": [3.12, 3.35], "ionisation_energy_hse06_eV": [5.36, 5.6], "electron_affinity_hse06_eV": [2.86, 3.09], "filled_surface_states_above_valence_top_eV": 0.4, "mean_tensile_surface_stress_averaged_over_directions_N_per_m": 0.4, "outer_atoms_move_out_from_slab_middle_A": [{"Se": 0.11}, {"Se": 0.01}]}, "structure": {"cell": {"a": 11.72}, "sites": [["Ca", "24d", 0, 0.25, 0.25], ["Zr", "4a", 0, 0, 0], ["Se", "8c", 0.25, 0.25, 0.25], ["Se", "24e", 0.2331, 0, 0]], "relaxed_in": "r²SCAN+rVV10", "starting_structure": "a calculated one, made by putting other elements into a structure from the Materials Project or the Crystallography Open Database and relaxing it with the learned potential PET-OMat", "slab": {"atoms": 90, "thickness_A": 15.7, "surface_cell": {"a": 11.72, "b": 14.35, "gamma": 114.1}}}, "ground_state": {"method": "r²SCAN+rVV10", "program": "dft", "energy_above_hull_meV_per_atom": 12, "magnetic_order": "none"}, "notes_on_the_results": {"notes": ["The surface stress isn't converged with thickness: a thinner slab gives 0.7 N/m.", "Another cut of this face gives 0.79 J/m², as the mean of its two sides."]}, "run_times": {"this_property": ["The learned potential PET-OMat, first guess at the structure, which DFT may not use (15 atoms): 9 s on 4 vCPUs (AMD EPYC).", "The learned potential PET-OMat, screening and relaxations of candidate slabs, 4 runs (at most 128 atoms): from 68 s (1 face) to 2.1 min (7 faces) on 16 vCPUs, summing to 6.5 min.", "r²SCAN+rVV10 single point, 18 runs: from 12 s (45 atoms, 9 k-points, cell with vacuum) to 5.9 min (75 atoms, 28 k-points, cell with vacuum) on 16 vCPUs, summing to 25 min.", "r²SCAN+rVV10 single point, 6 runs: from 13 s (15 atoms, 36 k-points) to 42 s (30 atoms, 9 k-points, cell with vacuum) on 4 vCPUs (Intel Xeon), summing to 3.0 min.", "r²SCAN+rVV10 relaxation in a fixed cell, 8 runs (4 k-points, cell with vacuum): from 17 s (30 atoms, 4 steps) to 2.5 min (90 atoms, 6 steps) on 16 vCPUs, summing to 7.4 min.", "r²SCAN+rVV10 single point with band energies, 4 runs (cell with vacuum): from 31 s (45 atoms, 9 k-points, bands at 10 k-points) to 5.0 min (90 atoms, 4 k-points, bands at 10 k-points) on 16 vCPUs, summing to 11 min.", "r²SCAN+rVV10 single point with band energies, 2 runs (15 atoms, bands at 1 k-point): 8 s (3×3×3 k-mesh) and 12 s (16 k-points) on 4 vCPUs (Intel Xeon).", "HSE06 single point, 5 runs: from 21 s (15 atoms, 3×3×3 k-mesh) to 3.3 min (60 atoms, 2 k-points, cell with vacuum) on 16 vCPUs, summing to 8.3 min.", "Together these used 16 vCPU-hours.", "These runs were for 6 cuts of its faces together."]}}